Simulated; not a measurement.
{"formula": "Sr3Sn2S7", "space_group": "Pbam", "property": "Bader charges", "method": {"name": "r²SCAN, with Bader's analysis of the density", "program": "our DFT code", "known_error": "In our tests on over 100 crystals, our DFT code's and VASP's mean charges of an element differed by 0.01 e in the median, and by about 0.3 e at most, in perchlorates, where our DFT code's match a calculation with all the electrons."}, "notes": ["Sites are numbered by element in the order of the structure's list, and are given only where an element's atoms differ by 0.05 e or more.", "A Bader charge is not an oxidation state: in a salt it's usually smaller, and in an alloy it also counts how the atoms share the space.", "Our own script averages the atoms' charges, and gives any maximum of the density on a bond between two like atoms of a non-metal or metalloid to those atoms.", "The values leave out spin–orbit coupling."], "values": {"mean_charges_e": {"Sr": 1.56, "Sn": 1.58, "S": -1.12}, "charges_of_unlike_sites_e": {"S1": -1.29, "S2": -0.93, "S3": -1.23, "S4": -1.12}, "mean_basin_volumes_Å3": {"Sr": 18.7, "Sn": 17.0, "S": 29.6}}, "structure": {"cell": {"a": 11.525, "b": 12.855, "c": 4.008}, "sites": [["Sr", "2a", 0, 0, 0], ["Sr", "4g", 0.1151, 0.3482, 0], ["Sn", "4h", 0.2166, 0.6034, 0.5], ["S", "2d", 0, 0.5, 0.5], ["S", "4g", 0.1485, 0.7007, 0], ["S", "4h", 0.0843, 0.1752, 0.5], ["S", "4h", 0.2041, 0.9309, 0.5]], "relaxed_in": "r²SCAN", "starting_structure": "a calculated one from the Materials Project"}, "ground_state": {"method": "r²SCAN", "program": "our DFT code", "energy_above_hull_meV_per_atom": 19, "magnetic_order": "none"}, "notes_on_the_results": {"notes": ["The remaining notes are on the crystal's structure and ground state.", "At its size, the gap in r²SCAN is typically 20 to 40% too narrow, by our tests, and can be under half the real one."]}, "run_times": {"this_property": ["Our DFT code, r²SCAN single point with Bader charges (24 atoms, 84 k-points): 18 s on 16 vCPUs (AMD EPYC)."]}}